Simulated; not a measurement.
{"material": "Pd₂B on CdS(0001)", "family": "metallic compounds on III–V and II–VI semiconductors", "design": {"semiconductor": "CdS", "face": "(0001)", "contact": "Pd2B"}, "name": "Pd₂B on CdS(0001)", "semiconductor": "CdS", "semiconductor_face": "(0001)", "contact": "Pd2B", "contact_structure": "relaxed from COD 1511294", "contact_space_group": "Pnnm", "spin": "none, so any magnetic order is left out", "terminating_element": null, "segregated_element": null, "method": "Periodic cells of alternating semiconductor and contact, each with two interfaces and its own orientation of the contact, which takes the strain. The learned potential PET-MAD chose each cell's endings and arrangement. Our DFT code then relaxed all but the semiconductor's middle in r²SCAN (PAW, 480 eV). A barrier joins r²SCAN's Fermi level to the bulk's HSE06 band edges through the electrostatic potential in that middle, with spin–orbit coupling in the valence edge. It is the named face's, and the interface energy is the mean of that face's and the opposite one's. The interface energy is against the bulk semiconductor and the strained contact, whose strain energy is the learned potential's, at the chemical potentials given, which are in the middle of any range that is left free, and against the pure element for any added atoms. That with no reservoir has each cell at the potentials that favour it least, of those that the two crystals allow. A relaxation has settled once its forces are under 0.12 eV/Å and the next step promises under 0.03 eV, or once they are under 0.35 eV/Å and two steps have gained under 0.03 eV.", "check_against_measurements": {"summary": "This method failed its comparison with measurements on such contacts. Against 47 published barriers of cleanly laid contacts on III–V crystals, nearly all pure metals and two on an antimony-covered face, it was 0.30 eV off (root mean square), and 0.19 eV too low on average. The difference between two contacts on one crystal was 0.22 eV off, which is worse than the 0.17 eV of predicting none, though the difference between two semiconductors under one metal did beat that. These compounds, the ordered alloys and interface energies are unchecked. So these values are this method's, and aren't known to be a real contact's.", "properties": {}}, "notes": ["on this polar face the barrier is rough, as the potential's slope in the semiconductor's middle is followed in a straight line to the face", "every interface is clean and at 0 K; the search lets the outer 3 to 4 Å of each crystal mix, which for a reactive metal can take up most or all of the contact, as that may be only 11 Å thick", "the search is short and can miss the lowest arrangement, and the barriers have no image lowering or band bending", "the k-mesh is shifted to leave out the zone's centre, so states at a band's very edge aren't sampled; a negative barrier means that the Fermi level lies in the band, and its size is rough", "VASP supplied the band edges' small steps from the k-mesh to the true extrema, and the spin–orbit shift", "the search could add or remove outer atoms, so the element that meets the contact needn't be the one that usually ends this face", "the comparison with measurements above has no II–VI crystal; in a separate one, electron barriers on ZnS, ZnTe and CdTe were nearly 0.4 eV too low"], "electron_barrier_eV": 0.52, "hole_barrier_eV": 1.64, "hse06_band_gap_eV": 2.16, "interface_energy_J_per_m2": 0.78, "interface_energy_with_no_reservoir_J_per_m2": 0.99, "values_are": "means over the cells", "cells_without_a_result": 0, "barrier_standard_error_eV": 0.1, "barrier_standard_error_is": "from these cells' scatter", "chemical_potentials_against_the_elements_eV": {"Cd": -0.81, "S": -0.81, "Pd": -0.21, "B": -0.43}, "cells": [{"contact_face": "(110)", "contact_strains_percent": [3.6, -0.6], "area_angstrom2": 90.4, "formula": "B24Cd48Pd56S48", "electron_barrier_eV": 0.36, "hole_barrier_eV": 1.8, "interface_energy_J_per_m2": 0.74, "rough_electron_barrier_at_the_opposite_face_eV": 0.59, "k_mesh": [4, 2, 1], "largest_force_eV_per_angstrom": 0.086, "relaxation_settled": true, "thickest_mixed_layer_angstrom": 0.0, "contact_atoms": 80, "contact_atoms_over_3.6_angstrom_from_the_semiconductors": 58, "structure_from_the_learned_potential": {"lattice_angstrom": [[0.0, 7.223, 0.0], [-12.511, 0.0, 0.0], [-3.952, -2.868, 38.665]], "species": ["Pd", "Pd", "Pd", "Pd", "B", "B", "B", "B", "B", "B", "B", "B", "Pd", "Pd", "Pd", "Pd", "Pd", "Pd", "Pd", "Pd", "Pd", "Pd", "Pd", "Pd", "S", "S", "S", "S", "S", "S", "Cd", "Cd", "Cd", "Cd", "Cd", "Cd", "S", "S", "S", "S", "S", "S", "Cd", "Cd", "Cd", "Cd", "Cd", "Cd", "S", "S", "S", "S", "S", "S", "Cd", "Cd", "Cd", "Cd", "Cd", "Cd", "S", "S", "S", "S", "S", "S", "Cd", "Cd", "Cd", "Cd", "Cd", "Cd", "S", "S", "S", "S", "S", "S", "Cd", "Cd", "Cd", "Cd", "Cd", "Cd", "S", "S", "S", "S", "S", "S", "Cd", "Cd", "Cd", "Cd", "Cd", "Cd", "S", "S", "S", "S", "S", "S", "Cd", "Cd", "Cd", "Cd", "Cd", "Cd", "S", "S", "S", "S", "S", "S", "Cd", "Cd", "Cd", "Cd", "Cd", "Cd", "Pd", "Pd", "Pd", "Pd", "Pd", "Pd", "Pd", "Pd", "Pd", "Pd", "Pd", "Pd", "B", "B", "B", "B", "B", "B", "B", "B", "Pd", "Pd", "Pd", "Pd", "Pd", "Pd", "Pd", "Pd", "Pd", "Pd", "Pd", "Pd", "Pd", "Pd", "Pd", "Pd", "B", "B", "B", "B", "B", "B", "B", "B", "Pd", "Pd", "Pd", "Pd", "Pd", "Pd", "Pd", "Pd", "Pd", "Pd", "Pd", "Pd"], "cartesian_positions_angstrom": [[-7.316, 4.746, -16.444], [-1.076, 4.746, -16.435], [-4.198, 4.738, -16.467], [-10.454, 4.746, -16.253], [-2.633, 6.159, -16.004], [-5.762, 6.16, -16.004], [-10.448, 2.567, -15.906], [-1.097, 2.622, -15.927], [-7.288, 2.623, -15.935], [-4.195, 2.634, -15.942], [-12.032, 6.136, -15.896], [-8.874, 6.132, -15.9], [-4.197, 0.386, -15.826], [-7.309, 0.376, -15.802], [-1.082, 0.375, -15.796], [-10.45, 0.343, -15.766], [-12.053, 2.654, -14.611], [-8.84, 2.653, -14.613], [-2.67, 2.614, -14.583], [-5.725, 2.605, -14.582], [-5.609, 5.413, -14.18], [-2.798, 5.421, -14.179], [-8.564, 5.49, -14.054], [-12.328, 5.49, -14.048], [-4.178, 2.405, -12.441], [-10.436, 5.987, -12.44], [0.006, 2.487, -12.264], [-8.365, 2.485, -12.269], [-2.022, 6.056, -12.05], [-6.316, 6.062, -12.036], [-8.456, 0.104, -11.447], [-12.402, 0.11, -11.441], [-6.225, 3.601, -11.396], [-2.132, 3.6, -11.391], [-4.166, 0.063, -11.442], [-10.434, 3.68, -11.352], [-8.361, 7.229, -8.901], [-12.498, 7.229, -8.9], [-6.252, 3.596, -8.866], [-2.099, 3.596, -8.863], [-4.173, 7.231, -8.878], [-10.43, 3.624, -8.835], [-6.262, 6.025, -8.07], [-2.087, 6.026, -8.069], [-8.342, 2.4, -8.045], [-0.009, 2.402, -8.045], [-10.429, 6.039, -8.036], [-4.177, 2.392, -8.033], [-10.426, 6.019, -5.5], [-12.511, 2.408, -5.5], [-6.256, 6.019, -5.5], [-8.341, 2.408, -5.5], [-2.085, 6.019, -5.5], [-4.17, 2.408, -5.5], [-8.341, 0.0, -4.666], [-10.426, 3.612, -4.666], [-4.17, 0.0, -4.666], [-6.256, 3.612, -4.666], [0.0, 0.0, -4.666], [-2.085, 3.612, -4.666], [-8.341, 0.0, -2.112], [-10.426, 3.612, -2.112], [-4.17, 0.0, -2.112], [-6.256, 3.612, -2.112], [0.0, 0.0, -2.112], [-2.085, 3.612, -2.112], [-10.426, 6.019, -1.277], [-12.511, 2.408, -1.277], [-6.256, 6.019, -1.277], [-8.341, 2.408, -1.277], [-2.085, 6.019, -1.277], [-4.17, 2.408, -1.277], [-10.426, 6.019, 1.277], [-12.511, 2.408, 1.277], [-6.256, 6.019, 1.277], [-8.341, 2.408, 1.277], [-2.085, 6.019, 1.277], [-4.17, 2.408, 1.277], [-8.341, 0.0, 2.112], [-10.426, 3.612, 2.112], [-4.17, 0.0, 2.112], [-6.256, 3.612, 2.112], [0.0, 0.0, 2.112], [-2.085, 3.612, 2.112], [-8.341, 0.0, 4.666], [-10.426, 3.612, 4.666], [-4.17, 0.0, 4.666], [-6.256, 3.612, 4.666], [0.0, 0.0, 4.666], [-2.085, 3.612, 4.666], [-10.426, 6.019, 5.5], [-12.511, 2.408, 5.5], [-6.256, 6.019, 5.5], [-8.341, 2.408, 5.5], [-2.085, 6.019, 5.5], [-4.17, 2.408, 5.5], [-8.339, 2.374, 8.048], [-0.032, 2.473, 8.059], [-4.099, 2.449, 8.062], [-2.099, 5.936, 8.06], [-10.401, 5.99, 8.062], [-6.278, 6.021, 8.082], [-0.016, 0.022, 8.614], [-4.149, 0.028, 8.735], [-6.242, 3.578, 8.783], [-10.411, 3.578, 8.874], [-8.363, 0.008, 8.935], [-2.071, 3.597, 9.141], [-0.06, 0.052, 11.179], [-4.137, 7.197, 11.315], [-6.25, 3.347, 11.35], [-10.354, 3.388, 11.436], [-8.419, 7.06, 11.523], [-2.025, 3.49, 11.726], [-6.182, 5.865, 11.846], [-10.739, 5.874, 12.075], [-2.019, 6.08, 12.199], [-8.25, 2.113, 12.635], [-12.269, 2.1, 12.661], [-4.374, 2.094, 12.694], [-6.513, 4.022, 13.819], [-9.722, 4.117, 13.838], [-3.384, 4.299, 13.863], [-0.373, 4.411, 13.868], [-0.341, 7.152, 14.421], [-3.43, 7.144, 14.432], [-9.736, 7.143, 14.406], [-6.562, 7.086, 14.429], [-11.326, 2.283, 15.463], [-1.874, 2.303, 15.511], [-4.972, 2.252, 15.514], [-8.15, 2.238, 15.505], [-1.889, 0.113, 15.771], [-11.274, 0.103, 15.754], [-5.017, 0.074, 15.772], [-8.146, 0.049, 15.75], [-0.338, 3.783, 15.768], [-3.435, 3.756, 15.782], [-6.573, 3.705, 15.778], [-9.72, 3.71, 15.778], [-8.14, 5.121, 16.095], [-5.013, 5.139, 16.111], [-11.265, 5.159, 16.127], [-1.891, 5.182, 16.229], [-9.708, 0.362, 17.152], [-0.325, 0.375, 17.189], [-3.451, 0.369, 17.193], [-6.587, 0.365, 17.16], [-9.728, 3.226, 17.837], [-0.333, 3.258, 17.858], [-3.443, 3.244, 17.865], [-6.564, 3.228, 17.841], [-8.145, 5.711, 18.896], [-11.288, 5.718, 18.932], [-1.891, 5.729, 19.004], [-5.003, 5.717, 18.926], [-8.147, 3.518, 19.196], [-11.291, 3.529, 19.233], [-1.889, 3.528, 19.245], [-5.002, 3.529, 19.236], [-9.712, 7.12, 19.219], [-0.33, 7.146, 19.257], [-3.451, 7.146, 19.263], [-6.58, 7.116, 19.226], [-8.144, 1.317, 19.473], [-11.266, 1.324, 19.489], [-1.886, 1.338, 19.571], [-5.022, 1.322, 19.496], [-9.708, 3.826, 20.559], [-0.335, 3.779, 20.621], [-3.447, 3.778, 20.623], [-6.584, 3.826, 20.562], [-9.702, 6.702, 21.29], [-0.322, 6.711, 21.333], [-3.459, 6.708, 21.336], [-6.587, 6.702, 21.294]]}, "structure_relaxed_in_r2scan": {"lattice_angstrom": [[0.0, 7.223, 0.0], [-12.511, 0.0, 0.0], [-3.946, -2.801, 38.676]], "species": ["Pd", "Pd", "Pd", "Pd", "B", "B", "B", "B", "B", "B", "B", "B", "Pd", "Pd", "Pd", "Pd", "Pd", "Pd", "Pd", "Pd", "Pd", "Pd", "Pd", "Pd", "S", "S", "S", "S", "S", "S", "Cd", "Cd", "Cd", "Cd", "Cd", "Cd", "S", "S", "S", "S", "S", "S", "Cd", "Cd", "Cd", "Cd", "Cd", "Cd", "S", "S", "S", "S", "S", "S", "Cd", "Cd", "Cd", "Cd", "Cd", "Cd", "S", "S", "S", "S", "S", "S", "Cd", "Cd", "Cd", "Cd", "Cd", "Cd", "S", "S", "S", "S", "S", "S", "Cd", "Cd", "Cd", "Cd", "Cd", "Cd", "S", "S", "S", "S", "S", "S", "Cd", "Cd", "Cd", "Cd", "Cd", "Cd", "S", "S", "S", "S", "S", "S", "Cd", "Cd", "Cd", "Cd", "Cd", "Cd", "S", "S", "S", "S", "S", "S", "Cd", "Cd", "Cd", "Cd", "Cd", "Cd", "Pd", "Pd", "Pd", "Pd", "Pd", "Pd", "Pd", "Pd", "Pd", "Pd", "Pd", "Pd", "B", "B", "B", "B", "B", "B", "B", "B", "Pd", "Pd", "Pd", "Pd", "Pd", "Pd", "Pd", "Pd", "Pd", "Pd", "Pd", "Pd", "Pd", "Pd", "Pd", "Pd", "B", "B", "B", "B", "B", "B", "B", "B", "Pd", "Pd", "Pd", "Pd", "Pd", "Pd", "Pd", "Pd", "Pd", "Pd", "Pd", "Pd"], "cartesian_positions_angstrom": [[-7.302, 4.738, -16.412], [-1.089, 4.738, -16.398], [-4.198, 4.738, -16.434], [-10.451, 4.738, -16.229], [-2.629, 6.177, -16.037], [-5.763, 6.179, -16.039], [-10.451, 2.545, -15.94], [-1.09, 2.584, -15.954], [-7.301, 2.588, -15.961], [-4.197, 2.59, -16.015], [-12.021, 6.146, -15.933], [-8.881, 6.147, -15.939], [-4.196, 0.389, -15.848], [-7.32, 0.386, -15.843], [-1.071, 0.384, -15.841], [-10.45, 0.364, -15.853], [-12.045, 2.617, -14.603], [-8.853, 2.621, -14.606], [-2.683, 2.634, -14.619], [-5.712, 2.634, -14.62], [-5.655, 5.487, -14.17], [-2.754, 5.491, -14.168], [-8.604, 5.543, -14.068], [-12.29, 5.547, -14.058], [-4.178, 2.406, -12.478], [-10.436, 5.955, -12.435], [-0.001, 2.479, -12.238], [-8.353, 2.475, -12.246], [-2.017, 6.059, -12.006], [-6.323, 6.065, -11.991], [-8.463, 0.1, -11.459], [-12.399, 0.107, -11.451], [-6.215, 3.603, -11.417], [-2.143, 3.601, -11.412], [-4.167, 0.065, -11.48], [-10.43, 3.652, -11.346], [-8.366, 7.223, -8.892], [-12.492, 7.223, -8.888], [-6.247, 3.589, -8.862], [-2.103, 3.59, -8.86], [-4.172, 7.23, -8.883], [-10.429, 3.615, -8.819], [-6.26, 6.022, -8.081], [-2.088, 6.022, -8.078], [-8.334, 2.394, -8.049], [-0.014, 2.395, -8.049], [-10.428, 6.033, -8.036], [-4.175, 2.385, -8.033], [-10.426, 6.019, -5.5], [-12.511, 2.408, -5.5], [-6.256, 6.019, -5.5], [-8.341, 2.408, -5.5], [-2.085, 6.019, -5.5], [-4.17, 2.408, -5.5], [-8.341, 0.0, -4.666], [-10.426, 3.612, -4.666], [-4.17, 0.0, -4.666], [-6.256, 3.612, -4.666], [0.0, 0.0, -4.666], [-2.085, 3.612, -4.666], [-8.341, 0.0, -2.112], [-10.426, 3.612, -2.112], [-4.17, 0.0, -2.112], [-6.256, 3.612, -2.112], [0.0, 0.0, -2.112], [-2.085, 3.612, -2.112], [-10.426, 6.019, -1.277], [-12.511, 2.408, -1.277], [-6.256, 6.019, -1.277], [-8.341, 2.408, -1.277], [-2.085, 6.019, -1.277], [-4.17, 2.408, -1.277], [-10.426, 6.019, 1.277], [-12.511, 2.408, 1.277], [-6.256, 6.019, 1.277], [-8.341, 2.408, 1.277], [-2.085, 6.019, 1.277], [-4.17, 2.408, 1.277], [-8.341, 0.0, 2.112], [-10.426, 3.612, 2.112], [-4.17, 0.0, 2.112], [-6.256, 3.612, 2.112], [0.0, 0.0, 2.112], [-2.085, 3.612, 2.112], [-8.341, 0.0, 4.666], [-10.426, 3.612, 4.666], [-4.17, 0.0, 4.666], [-6.256, 3.612, 4.666], [0.0, 0.0, 4.666], [-2.085, 3.612, 4.666], [-10.426, 6.019, 5.5], [-12.511, 2.408, 5.5], [-6.256, 6.019, 5.5], [-8.341, 2.408, 5.5], [-2.085, 6.019, 5.5], [-4.17, 2.408, 5.5], [-8.341, 2.384, 8.037], [-0.026, 2.478, 8.043], [-4.107, 2.458, 8.046], [-2.103, 5.945, 8.041], [-10.407, 5.996, 8.044], [-6.284, 6.029, 8.068], [-0.017, 0.028, 8.628], [-4.153, 0.038, 8.746], [-6.245, 3.589, 8.814], [-10.411, 3.588, 8.903], [-8.372, 0.021, 8.952], [-2.07, 3.6, 9.142], [-0.08, 0.043, 11.175], [-4.175, 7.16, 11.305], [-6.25, 3.324, 11.353], [-10.358, 3.377, 11.437], [-8.468, 7.012, 11.513], [-2.024, 3.493, 11.698], [-6.222, 5.839, 11.911], [-10.83, 5.832, 12.179], [-2.04, 6.072, 12.205], [-8.24, 2.046, 12.663], [-12.244, 2.058, 12.705], [-4.375, 2.031, 12.736], [-6.486, 3.935, 13.821], [-9.728, 4.035, 13.834], [-3.354, 4.234, 13.851], [-0.443, 4.356, 13.857], [-0.321, 7.111, 14.417], [-3.43, 7.097, 14.449], [-9.724, 7.142, 14.404], [-6.557, 7.08, 14.447], [-11.323, 2.27, 15.474], [-1.866, 2.291, 15.505], [-4.96, 2.229, 15.525], [-8.143, 2.222, 15.517], [-1.881, 0.121, 15.774], [-11.262, 0.099, 15.758], [-5.014, 0.064, 15.794], [-8.14, 0.049, 15.769], [-0.327, 3.792, 15.786], [-3.433, 3.758, 15.796], [-6.565, 3.693, 15.8], [-9.711, 3.705, 15.798], [-8.13, 5.124, 16.1], [-5.024, 5.139, 16.142], [-11.246, 5.159, 16.147], [-1.893, 5.196, 16.246], [-9.706, 0.356, 17.152], [-0.315, 0.36, 17.18], [-3.443, 0.363, 17.193], [-6.582, 0.372, 17.167], [-9.716, 3.234, 17.838], [-0.331, 3.289, 17.851], [-3.439, 3.279, 17.858], [-6.567, 3.227, 17.846], [-8.141, 5.722, 18.915], [-11.286, 5.73, 18.97], [-1.889, 5.736, 19.054], [-4.998, 5.734, 18.967], [-8.142, 3.533, 19.193], [-11.278, 3.538, 19.218], [-1.886, 3.546, 19.245], [-5.005, 3.544, 19.222], [-9.705, 7.138, 19.209], [-0.322, 7.155, 19.238], [-3.45, 7.161, 19.249], [-6.581, 7.139, 19.218], [-8.148, 1.342, 19.476], [-11.265, 1.352, 19.473], [-1.881, 1.366, 19.513], [-5.02, 1.356, 19.486], [-9.706, 3.837, 20.55], [-0.322, 3.747, 20.608], [-3.45, 3.743, 20.614], [-6.578, 3.836, 20.552], [-9.713, 6.773, 21.287], [-0.323, 6.864, 21.334], [-3.451, 6.865, 21.338], [-6.57, 6.779, 21.292]]}}, {"contact_face": "(001)", "contact_strains_percent": [6.8, -2.8], "area_angstrom2": 75.3, "formula": "B22Cd40Pd53S40", "electron_barrier_eV": 0.51, "hole_barrier_eV": 1.65, "interface_energy_J_per_m2": 0.88, "rough_electron_barrier_at_the_opposite_face_eV": 0.17, "k_mesh": [4, 4, 1], "largest_force_eV_per_angstrom": 0.077, "relaxation_settled": true, "thickest_mixed_layer_angstrom": 0.1, "contact_atoms": 75, "contact_atoms_over_3.6_angstrom_from_the_semiconductors": 51, "structure_from_the_learned_potential": {"lattice_angstrom": [[0.0, 7.223, 0.0], [-10.426, -3.612, 0.0], [-3.541, 1.721, 40.047]], "species": ["Pd", "Pd", "Pd", "Pd", "Pd", "Pd", "B", "B", "B", "Pd", "Pd", "Pd", "Pd", "B", "B", "Pd", "Pd", "B", "Pd", "Pd", "Pd", "Pd", "Pd", "Pd", "B", "S", "S", "S", "S", "S", "Cd", "Cd", "Cd", "Cd", "Cd", "S", "S", "S", "S", "S", "Cd", "Cd", "Cd", "Cd", "Cd", "S", "S", "S", "S", "S", "Cd", "Cd", "Cd", "Cd", "Cd", "S", "S", "S", "S", "S", "Cd", "Cd", "Cd", "Cd", "Cd", "S", "S", "S", "S", "S", "Cd", "Cd", "Cd", "Cd", "Cd", "S", "S", "S", "S", "S", "Cd", "Cd", "Cd", "Cd", "Cd", "S", "S", "S", "S", "S", "Cd", "Cd", "Cd", "Cd", "Cd", "S", "S", "S", "S", "S", "Cd", "Cd", "Cd", "Cd", "Cd", "Pd", "Pd", "Pd", "Pd", "Pd", "B", "Pd", "Pd", "Pd", "Pd", "Pd", "Pd", "B", "B", "B", "B", "B", "Pd", "Pd", "Pd", "Pd", "Pd", "Pd", "B", "B", "B", "Pd", "Pd", "Pd", "Pd", "Pd", "Pd", "B", "B", "B", "Pd", "Pd", "Pd", "Pd", "Pd", "Pd", "B", "B", "B", "Pd", "Pd", "Pd", "Pd", "Pd", "Pd"], "cartesian_positions_angstrom": [[-6.679, -1.618, -17.344], [-7.362, 2.788, -17.326], [-3.901, -0.835, -17.308], [-10.146, 2.026, -17.294], [-3.173, 1.998, -17.297], [-0.439, 2.796, -17.292], [-1.811, 6.016, -17.265], [-5.271, 2.384, -17.236], [-8.768, -1.205, -17.228], [-8.394, 0.289, -15.822], [-4.928, 3.869, -15.818], [-5.649, 0.91, -15.814], [-9.13, -2.691, -15.809], [-5.3, -1.23, -15.763], [-8.751, 2.424, -15.746], [-2.134, 4.606, -15.719], [-1.49, 0.197, -15.709], [-1.815, 2.394, -15.667], [-0.248, 2.794, -14.522], [-6.815, -1.587, -14.525], [-3.39, 1.997, -14.509], [-7.257, 2.766, -14.474], [-3.921, -0.864, -14.287], [-10.156, 2.025, -14.269], [-1.82, 6.006, -14.164], [-8.372, 2.385, -12.348], [-2.062, 6.026, -12.305], [-4.213, 2.477, -12.303], [-6.288, -1.202, -12.24], [-10.419, -1.132, -12.188], [-10.311, -3.496, -11.426], [-4.304, 0.138, -11.43], [-6.301, 3.633, -11.416], [-2.129, 3.509, -11.38], [-8.323, 0.03, -11.379], [-4.162, -0.003, -8.908], [-0.012, 7.226, -8.898], [-6.269, 3.603, -8.88], [-2.102, 3.629, -8.856], [-8.335, 0.008, -8.842], [-0.007, 2.416, -8.046], [-6.248, -1.21, -8.045], [-4.183, 2.402, -8.041], [-8.355, 2.417, -8.035], [-2.087, 6.032, -8.032], [-10.426, -1.204, -5.5], [-6.256, -1.204, -5.5], [-8.341, 2.408, -5.5], [-2.085, 6.019, -5.5], [-4.17, 2.408, -5.5], [-8.341, 0.0, -4.666], [-4.17, 0.0, -4.666], [-6.256, 3.612, -4.666], [0.0, 0.0, -4.666], [-2.085, 3.612, -4.666], [-8.341, 0.0, -2.112], [-4.17, 0.0, -2.112], [-6.256, 3.612, -2.112], [0.0, 0.0, -2.112], [-2.085, 3.612, -2.112], [-10.426, -1.204, -1.277], [-6.256, -1.204, -1.277], [-8.341, 2.408, -1.277], [-2.085, 6.019, -1.277], [-4.17, 2.408, -1.277], [-10.426, -1.204, 1.277], [-6.256, -1.204, 1.277], [-8.341, 2.408, 1.277], [-2.085, 6.019, 1.277], [-4.17, 2.408, 1.277], [-8.341, 0.0, 2.112], [-4.17, 0.0, 2.112], [-6.256, 3.612, 2.112], [0.0, 0.0, 2.112], [-2.085, 3.612, 2.112], [-8.341, 0.0, 4.666], [-4.17, 0.0, 4.666], [-6.256, 3.612, 4.666], [0.0, 0.0, 4.666], [-2.085, 3.612, 4.666], [-10.426, -1.204, 5.5], [-6.256, -1.204, 5.5], [-8.341, 2.408, 5.5], [-2.085, 6.019, 5.5], [-4.17, 2.408, 5.5], [-10.43, -1.134, 8.036], [-2.098, 5.948, 8.059], [-8.351, 2.371, 8.06], [-6.291, -1.163, 8.067], [-4.122, 2.43, 8.069], [-0.029, 0.05, 8.658], [-6.255, 3.621, 8.718], [-4.155, 0.005, 8.781], [-8.37, -0.016, 9.011], [-2.059, 3.582, 9.074], [-0.069, 0.105, 11.22], [-6.259, 3.566, 11.301], [-4.123, -0.112, 11.362], [-8.461, -0.124, 11.58], [-1.951, 3.379, 11.619], [-8.508, 2.417, 11.872], [-1.833, 5.814, 12.129], [-4.239, 2.287, 12.296], [-6.207, -1.217, 12.31], [-0.068, 1.255, 13.465], [-10.24, 0.341, 13.469], [-6.734, 3.745, 13.794], [-7.235, 0.908, 13.82], [-3.379, 0.097, 13.819], [-3.774, 4.475, 13.858], [-8.88, 0.604, 14.946], [-9.15, 2.767, 15.001], [-2.095, 2.599, 15.024], [-1.437, 5.592, 15.097], [-8.425, -1.562, 15.114], [-5.667, -0.983, 15.17], [-4.921, 1.999, 15.172], [-5.278, 4.125, 15.129], [-1.925, 0.469, 15.102], [-8.79, -3.068, 16.514], [-1.849, 4.083, 16.518], [-5.367, 0.526, 16.579], [-10.188, 0.142, 16.551], [-0.48, 0.87, 16.576], [-7.458, 0.92, 16.603], [-6.714, 3.736, 16.649], [-3.261, 0.091, 16.672], [-3.916, 4.507, 16.703], [-5.344, 4.118, 18.179], [-1.832, 0.49, 18.144], [-8.836, 0.518, 18.109], [-5.709, -0.907, 18.168], [-2.184, 2.689, 18.129], [-9.169, 2.732, 18.111], [-4.997, 1.924, 18.172], [-1.502, 5.51, 18.131], [-8.494, -1.684, 18.134], [-5.348, 0.504, 19.687], [-1.864, 4.109, 19.672], [-8.825, 4.117, 19.668], [-3.234, 0.112, 19.676], [-10.18, 0.122, 19.669], [-6.717, 3.731, 19.698], [-7.459, 0.906, 19.656], [-3.971, 4.507, 19.708], [-0.501, 0.894, 19.693], [-5.349, 4.119, 21.23], [-1.886, 0.504, 21.22], [-8.807, 0.501, 21.2], [-5.705, -0.902, 21.225], [-2.217, 2.71, 21.209], [-9.159, 2.703, 21.203], [-4.993, 1.92, 21.225], [-1.535, 5.528, 21.206], [-8.474, -1.702, 21.204]]}, "structure_relaxed_in_r2scan": {"lattice_angstrom": [[0.0, 7.223, 0.0], [-10.426, -3.612, 0.0], [-3.524, 1.723, 40.103]], "species": ["Pd", "Pd", "Pd", "Pd", "Pd", "Pd", "B", "B", "B", "Pd", "Pd", "Pd", "Pd", "B", "B", "Pd", "Pd", "B", "Pd", "Pd", "Pd", "Pd", "Pd", "Pd", "B", "S", "S", "S", "S", "S", "Cd", "Cd", "Cd", "Cd", "Cd", "S", "S", "S", "S", "S", "Cd", "Cd", "Cd", "Cd", "Cd", "S", "S", "S", "S", "S", "Cd", "Cd", "Cd", "Cd", "Cd", "S", "S", "S", "S", "S", "Cd", "Cd", "Cd", "Cd", "Cd", "S", "S", "S", "S", "S", "Cd", "Cd", "Cd", "Cd", "Cd", "S", "S", "S", "S", "S", "Cd", "Cd", "Cd", "Cd", "Cd", "S", "S", "S", "S", "S", "Cd", "Cd", "Cd", "Cd", "Cd", "S", "S", "S", "S", "S", "Cd", "Cd", "Cd", "Cd", "Cd", "Pd", "Pd", "Pd", "Pd", "Pd", "B", "Pd", "Pd", "Pd", "Pd", "Pd", "Pd", "B", "B", "B", "B", "B", "Pd", "Pd", "Pd", "Pd", "Pd", "Pd", "B", "B", "B", "Pd", "Pd", "Pd", "Pd", "Pd", "Pd", "B", "B", "B", "Pd", "Pd", "Pd", "Pd", "Pd", "Pd", "B", "B", "B", "Pd", "Pd", "Pd", "Pd", "Pd", "Pd"], "cartesian_positions_angstrom": [[-6.691, -1.585, -17.345], [-7.367, 2.75, -17.329], [-3.911, -0.867, -17.314], [-10.16, 2.056, -17.294], [-3.183, 2.03, -17.324], [-0.447, 2.757, -17.33], [-1.824, 6.016, -17.287], [-5.273, 2.387, -17.265], [-8.781, -1.199, -17.26], [-8.416, 0.285, -15.837], [-4.985, 3.862, -15.812], [-5.629, 0.923, -15.82], [-9.094, -2.681, -15.819], [-5.299, -1.222, -15.789], [-8.768, 2.424, -15.774], [-2.129, 4.596, -15.734], [-1.503, 0.199, -15.717], [-1.811, 2.39, -15.745], [-0.271, 2.774, -14.533], [-6.792, -1.539, -14.5], [-3.349, 2.057, -14.507], [-7.289, 2.718, -14.452], [-3.926, -0.865, -14.288], [-10.121, 2.091, -14.237], [-1.816, 5.993, -14.215], [-8.349, 2.376, -12.294], [-2.07, 6.012, -12.342], [-4.207, 2.451, -12.278], [-6.288, -1.223, -12.197], [-10.41, -1.117, -12.176], [-10.337, -3.498, -11.469], [-4.286, 0.108, -11.447], [-6.275, 3.617, -11.409], [-2.126, 3.53, -11.406], [-8.323, 0.021, -11.362], [-4.153, -0.013, -8.906], [-0.012, 7.218, -8.913], [-6.264, 3.595, -8.858], [-2.098, 3.62, -8.858], [-8.332, 0.0, -8.818], [-0.009, 2.401, -8.057], [-6.237, -1.215, -8.051], [-4.176, 2.393, -8.05], [-8.36, 2.417, -8.042], [-2.078, 6.022, -8.041], [-10.426, -1.204, -5.5], [-6.256, -1.204, -5.5], [-8.341, 2.408, -5.5], [-2.085, 6.019, -5.5], [-4.17, 2.408, -5.5], [-8.341, 0.0, -4.666], [-4.17, 0.0, -4.666], [-6.256, 3.612, -4.666], [0.0, 0.0, -4.666], [-2.085, 3.612, -4.666], [-8.341, 0.0, -2.112], [-4.17, 0.0, -2.112], [-6.256, 3.612, -2.112], [0.0, 0.0, -2.112], [-2.085, 3.612, -2.112], [-10.426, -1.204, -1.277], [-6.256, -1.204, -1.277], [-8.341, 2.408, -1.277], [-2.085, 6.019, -1.277], [-4.17, 2.408, -1.277], [-10.426, -1.204, 1.277], [-6.256, -1.204, 1.277], [-8.341, 2.408, 1.277], [-2.085, 6.019, 1.277], [-4.17, 2.408, 1.277], [-8.341, 0.0, 2.112], [-4.17, 0.0, 2.112], [-6.256, 3.612, 2.112], [0.0, 0.0, 2.112], [-2.085, 3.612, 2.112], [-8.341, 0.0, 4.666], [-4.17, 0.0, 4.666], [-6.256, 3.612, 4.666], [0.0, 0.0, 4.666], [-2.085, 3.612, 4.666], [-10.426, -1.204, 5.5], [-6.256, -1.204, 5.5], [-8.341, 2.408, 5.5], [-2.085, 6.019, 5.5], [-4.17, 2.408, 5.5], [-10.434, -1.136, 8.02], [-2.096, 5.962, 8.04], [-8.356, 2.376, 8.039], [-6.29, -1.161, 8.043], [-4.126, 2.44, 8.049], [-0.026, 0.055, 8.684], [-6.261, 3.627, 8.736], [-4.16, 0.014, 8.788], [-8.37, -0.012, 9.012], [-2.057, 3.594, 9.072], [-0.073, 0.097, 11.224], [-6.302, 3.537, 11.287], [-4.129, -0.112, 11.332], [-8.463, -0.149, 11.551], [-1.952, 3.382, 11.593], [-8.54, 2.386, 11.936], [-1.851, 5.808, 12.155], [-4.245, 2.292, 12.321], [-6.194, -1.223, 12.339], [-0.065, 1.205, 13.538], [-10.247, 0.339, 13.482], [-6.709, 3.743, 13.778], [-7.24, 0.899, 13.83], [-3.394, 0.096, 13.805], [-3.774, 4.463, 13.878], [-8.882, 0.574, 14.973], [-9.111, 2.742, 15.029], [-2.091, 2.6, 15.034], [-1.446, 5.622, 15.103], [-8.389, -1.57, 15.108], [-5.639, -0.984, 15.178], [-4.959, 1.986, 15.159], [-5.279, 4.12, 15.158], [-1.949, 0.477, 15.111], [-8.793, -3.054, 16.534], [-1.844, 4.09, 16.529], [-5.356, 0.524, 16.604], [-10.186, 0.167, 16.555], [-0.48, 0.846, 16.578], [-7.451, 0.891, 16.609], [-6.714, 3.772, 16.658], [-3.255, 0.127, 16.683], [-3.913, 4.482, 16.708], [-5.339, 4.122, 18.191], [-1.825, 0.488, 18.164], [-8.837, 0.526, 18.126], [-5.691, -0.912, 18.179], [-2.132, 2.688, 18.132], [-9.144, 2.727, 18.116], [-5.012, 1.935, 18.181], [-1.515, 5.521, 18.134], [-8.544, -1.671, 18.141], [-5.341, 0.507, 19.704], [-1.856, 4.116, 19.691], [-8.826, 4.113, 19.692], [-3.225, 0.136, 19.703], [-10.175, 0.152, 19.701], [-6.715, 3.757, 19.709], [-7.459, 0.891, 19.677], [-3.968, 4.477, 19.72], [-0.5, 0.872, 19.725], [-5.35, 4.121, 21.246], [-1.884, 0.516, 21.26], [-8.796, 0.494, 21.235], [-5.668, -0.903, 21.25], [-2.173, 2.709, 21.245], [-9.122, 2.696, 21.24], [-5.019, 1.925, 21.249], [-1.568, 5.537, 21.24], [-8.5, -1.696, 21.238]]}}, {"contact_face": "(011)", "contact_strains_percent": [-1.6, -5.6], "area_angstrom2": 105.4, "formula": "B32Cd56Pd80S56", "electron_barrier_eV": 0.7, "hole_barrier_eV": 1.46, "interface_energy_J_per_m2": 0.73, "rough_electron_barrier_at_the_opposite_face_eV": 0.31, "k_mesh": [4, 2, 1], "largest_force_eV_per_angstrom": 0.07, "relaxation_settled": true, "thickest_mixed_layer_angstrom": 0.0, "contact_atoms": 112, "contact_atoms_over_3.6_angstrom_from_the_semiconductors": 80, "structure_from_the_learned_potential": {"lattice_angstrom": [[0.0, 7.223, 0.0], [-14.596, -3.612, 0.0], [4.45, -2.029, 40.387]], "species": ["Pd", "Pd", "Pd", "Pd", "Pd", "Pd", "Pd", "Pd", "B", "B", "B", "B", "B", "B", "B", "B", "Pd", "Pd", "Pd", "Pd", "Pd", "Pd", "Pd", "Pd", "Pd", "Pd", "Pd", "Pd", "Pd", "Pd", "Pd", "Pd", "S", "S", "S", "S", "S", "S", "S", "Cd", "Cd", "Cd", "Cd", "Cd", "Cd", "Cd", "S", "S", "S", "S", "S", "S", "S", "Cd", "Cd", "Cd", "Cd", "Cd", "Cd", "Cd", "S", "S", "S", "S", "S", "S", "S", "Cd", "Cd", "Cd", "Cd", "Cd", "Cd", "Cd", "S", "S", "S", "S", "S", "S", "S", "Cd", "Cd", "Cd", "Cd", "Cd", "Cd", "Cd", "S", "S", "S", "S", "S", "S", "S", "Cd", "Cd", "Cd", "Cd", "Cd", "Cd", "Cd", "S", "S", "S", "S", "S", "S", "S", "Cd", "Cd", "Cd", "Cd", "Cd", "Cd", "Cd", "S", "S", "S", "S", "S", "S", "S", "Cd", "Cd", "Cd", "Cd", "Cd", "Cd", "Cd", "S", "S", "S", "S", "S", "S", "S", "Cd", "Cd", "Cd", "Cd", "Cd", "Cd", "Cd", "Pd", "Pd", "Pd", "Pd", "Pd", "Pd", "Pd", "Pd", "Pd", "Pd", "Pd", "Pd", "Pd", "Pd", "Pd", "Pd", "B", "B", "B", "B", "B", "B", "B", "B", "Pd", "Pd", "Pd", "Pd", "Pd", "Pd", "Pd", "Pd", "Pd", "Pd", "Pd", "Pd", "Pd", "Pd", "Pd", "Pd", "B", "B", "B", "B", "B", "B", "B", "B", "Pd", "Pd", "Pd", "Pd", "Pd", "Pd", "Pd", "Pd", "Pd", "Pd", "Pd", "Pd", "Pd", "Pd", "Pd", "Pd", "B", "B", "B", "B", "B", "B", "B", "B", "Pd", "Pd", "Pd", "Pd", "Pd", "Pd", "Pd", "Pd"], "cartesian_positions_angstrom": [[-8.488, 2.305, -17.027], [-1.209, 0.496, -16.954], [-12.162, -0.442, -16.905], [-4.85, 5.069, -16.89], [-3.02, 2.759, -16.863], [-13.968, 1.833, -16.883], [-10.319, 4.513, -16.876], [-6.64, 0.11, -16.858], [-4.761, -0.265, -15.921], [-8.487, 4.116, -15.925], [-1.187, 5.94, -15.897], [-12.178, -2.278, -15.887], [-8.488, 0.532, -15.91], [-1.238, 2.277, -15.861], [-12.185, 1.372, -15.859], [-4.791, 3.289, -15.817], [-10.316, 0.989, -15.047], [-6.689, 3.66, -15.026], [-1.21, 4.128, -14.975], [-3.005, 6.427, -14.974], [-13.993, -1.738, -14.973], [-8.488, -1.287, -14.964], [-12.2, 3.183, -14.856], [-4.77, 1.484, -14.828], [-5.828, -1.082, -14.361], [-11.136, -1.49, -14.332], [-9.442, 3.403, -14.269], [-0.296, 6.601, -14.2], [-7.524, 1.221, -14.255], [-3.929, 4.033, -14.143], [-13.071, 0.661, -14.167], [-2.078, 1.664, -14.12], [-14.551, -1.206, -12.496], [-2.053, 6.029, -12.464], [-12.574, 2.44, -12.403], [-4.21, 2.321, -12.372], [-8.354, 2.429, -12.264], [-10.471, -1.193, -12.06], [-6.206, -1.22, -12.037], [-2.054, 3.599, -11.576], [-8.341, -0.013, -11.435], [-4.074, -0.061, -11.366], [-6.242, 3.57, -11.393], [-10.505, 3.601, -11.386], [-0.0, 0.073, -11.361], [-12.538, 0.048, -11.332], [-2.096, 3.618, -9.01], [-8.347, 0.001, -8.871], [-0.018, 0.018, -8.868], [-4.14, 0.009, -8.845], [-10.437, 3.595, -8.86], [-6.248, 3.595, -8.854], [-12.557, 0.012, -8.827], [-6.26, -1.202, -8.058], [-10.432, -1.202, -8.056], [-4.147, 2.426, -8.045], [-8.339, 2.394, -8.04], [-2.087, 5.979, -8.04], [-0.065, 2.433, -8.034], [-12.522, 2.426, -8.028], [-14.596, -1.204, -5.5], [-10.426, -1.204, -5.5], [-12.511, 2.408, -5.5], [-6.256, -1.204, -5.5], [-8.341, 2.408, -5.5], [-2.085, 6.019, -5.5], [-4.17, 2.408, -5.5], [-12.511, 0.0, -4.666], [-8.341, 0.0, -4.666], [-10.426, 3.612, -4.666], [-4.17, 0.0, -4.666], [-6.256, 3.612, -4.666], [0.0, 0.0, -4.666], [-2.085, 3.612, -4.666], [-12.511, 0.0, -2.112], [-8.341, 0.0, -2.112], [-10.426, 3.612, -2.112], [-4.17, 0.0, -2.112], [-6.256, 3.612, -2.112], [0.0, 0.0, -2.112], [-2.085, 3.612, -2.112], [-14.596, -1.204, -1.277], [-10.426, -1.204, -1.277], [-12.511, 2.408, -1.277], [-6.256, -1.204, -1.277], [-8.341, 2.408, -1.277], [-2.085, 6.019, -1.277], [-4.17, 2.408, -1.277], [-14.596, -1.204, 1.277], [-10.426, -1.204, 1.277], [-12.511, 2.408, 1.277], [-6.256, -1.204, 1.277], [-8.341, 2.408, 1.277], [-2.085, 6.019, 1.277], [-4.17, 2.408, 1.277], [-12.511, 0.0, 2.112], [-8.341, 0.0, 2.112], [-10.426, 3.612, 2.112], [-4.17, 0.0, 2.112], [-6.256, 3.612, 2.112], [0.0, 0.0, 2.112], [-2.085, 3.612, 2.112], [-12.511, 0.0, 4.666], [-8.341, 0.0, 4.666], [-10.426, 3.612, 4.666], [-4.17, 0.0, 4.666], [-6.256, 3.612, 4.666], [0.0, 0.0, 4.666], [-2.085, 3.612, 4.666], [-14.596, -1.204, 5.5], [-10.426, -1.204, 5.5], [-12.511, 2.408, 5.5], [-6.256, -1.204, 5.5], [-8.341, 2.408, 5.5], [-2.085, 6.019, 5.5], [-4.17, 2.408, 5.5], [-4.124, 2.367, 8.019], [-6.287, -1.193, 8.041], [-8.368, 2.43, 8.042], [-2.031, 5.963, 8.051], [-10.472, -1.144, 8.059], [-12.529, 2.416, 8.078], [-14.548, -1.249, 8.079], [-6.22, 3.586, 8.71], [-4.131, -0.053, 8.776], [-10.456, 3.662, 8.812], [-8.379, 0.022, 8.852], [-2.04, 3.559, 8.881], [-12.548, 0.041, 8.991], [-0.01, 7.206, 8.996], [-6.084, 3.531, 11.258], [-4.146, -0.187, 11.306], [-10.352, 3.867, 11.385], [-8.302, 0.155, 11.425], [-2.108, 3.349, 11.417], [-12.504, 0.129, 11.571], [-0.051, 7.098, 11.579], [-6.311, -1.305, 11.965], [-8.241, 2.673, 12.138], [-4.242, 2.108, 12.322], [-14.596, -1.313, 12.436], [-10.319, -0.946, 12.462], [-12.336, 2.677, 12.456], [-2.391, 5.605, 12.5], [-13.436, 0.687, 14.071], [-0.527, 6.865, 14.098], [-9.987, 3.528, 14.185], [-4.381, 4.154, 14.329], [-2.442, 1.97, 14.381], [-8.008, 1.104, 14.344], [-11.845, -1.615, 14.601], [-6.049, -0.862, 14.603], [-7.135, 3.751, 14.873], [-10.734, 0.957, 14.962], [-3.318, -0.621, 15.03], [-5.194, 1.638, 15.036], [-8.957, -1.31, 15.104], [-1.532, 4.441, 15.138], [-14.473, -1.548, 15.254], [-12.598, 3.061, 15.26], [-14.218, 0.402, 15.924], [-7.074, 1.953, 15.892], [-10.673, 2.828, 15.958], [-3.42, 4.78, 15.994], [-3.403, 1.194, 15.978], [-14.471, -3.474, 15.972], [-7.148, -1.748, 16.034], [-10.741, -0.757, 16.047], [-8.895, 2.42, 16.923], [-1.629, 0.702, 17.028], [-5.271, 5.158, 17.049], [-12.545, -0.169, 17.063], [-7.104, 0.166, 17.05], [-3.418, 2.976, 17.075], [-10.692, -2.556, 17.096], [-14.442, 2.054, 17.161], [-6.104, 2.584, 17.77], [-2.486, 5.368, 17.894], [-9.745, -0.11, 17.862], [-13.386, -2.765, 17.808], [-4.241, 0.391, 17.86], [-0.598, 3.113, 17.898], [-7.898, 4.812, 17.937], [-11.502, 2.182, 17.937], [-6.079, 4.371, 18.857], [-2.44, -0.022, 18.863], [-9.677, 1.749, 18.818], [-13.41, -0.972, 18.851], [-6.079, 0.804, 18.794], [-2.411, 3.554, 18.859], [-9.732, -1.898, 18.867], [-13.343, 2.698, 18.862], [-7.892, 1.284, 19.781], [-4.266, 3.989, 19.816], [-11.571, -1.406, 19.791], [-0.605, 6.774, 19.814], [-6.06, -0.986, 19.825], [-2.415, 1.78, 19.913], [-9.701, 3.542, 19.892], [-13.345, 0.873, 19.842], [-5.095, 1.423, 20.627], [-1.404, 4.188, 20.656], [-8.72, -1.276, 20.664], [-12.358, 3.267, 20.662], [-3.225, 6.414, 20.707], [-14.159, -1.68, 20.746], [-6.878, 3.681, 20.738], [-10.503, 0.98, 20.696], [-5.063, 3.234, 21.673], [-1.41, 6.025, 21.664], [-8.692, 0.555, 21.656], [-12.338, -2.135, 21.672], [-5.099, -0.38, 21.63], [-1.384, 2.408, 21.705], [-8.712, 4.166, 21.694], [-12.336, 1.451, 21.635], [-6.906, 0.097, 22.621], [-3.23, 2.875, 22.61], [-10.546, 4.632, 22.629], [-14.174, 1.966, 22.566], [-5.055, 5.072, 22.662], [-1.345, 0.616, 22.706], [-8.708, 2.362, 22.686], [-12.346, -0.317, 22.671]]}, "structure_relaxed_in_r2scan": {"lattice_angstrom": [[0.0, 7.223, 0.0], [-14.596, -3.612, 0.0], [4.463, -2.078, 40.389]], "species": ["Pd", "Pd", "Pd", "Pd", "Pd", "Pd", "Pd", "Pd", "B", "B", "B", "B", "B", "B", "B", "B", "Pd", "Pd", "Pd", "Pd", "Pd", "Pd", "Pd", "Pd", "Pd", "Pd", "Pd", "Pd", "Pd", "Pd", "Pd", "Pd", "S", "S", "S", "S", "S", "S", "S", "Cd", "Cd", "Cd", "Cd", "Cd", "Cd", "Cd", "S", "S", "S", "S", "S", "S", "S", "Cd", "Cd", "Cd", "Cd", "Cd", "Cd", "Cd", "S", "S", "S", "S", "S", "S", "S", "Cd", "Cd", "Cd", "Cd", "Cd", "Cd", "Cd", "S", "S", "S", "S", "S", "S", "S", "Cd", "Cd", "Cd", "Cd", "Cd", "Cd", "Cd", "S", "S", "S", "S", "S", "S", "S", "Cd", "Cd", "Cd", "Cd", "Cd", "Cd", "Cd", "S", "S", "S", "S", "S", "S", "S", "Cd", "Cd", "Cd", "Cd", "Cd", "Cd", "Cd", "S", "S", "S", "S", "S", "S", "S", "Cd", "Cd", "Cd", "Cd", "Cd", "Cd", "Cd", "S", "S", "S", "S", "S", "S", "S", "Cd", "Cd", "Cd", "Cd", "Cd", "Cd", "Cd", "Pd", "Pd", "Pd", "Pd", "Pd", "Pd", "Pd", "Pd", "Pd", "Pd", "Pd", "Pd", "Pd", "Pd", "Pd", "Pd", "B", "B", "B", "B", "B", "B", "B", "B", "Pd", "Pd", "Pd", "Pd", "Pd", "Pd", "Pd", "Pd", "Pd", "Pd", "Pd", "Pd", "Pd", "Pd", "Pd", "Pd", "B", "B", "B", "B", "B", "B", "B", "B", "Pd", "Pd", "Pd", "Pd", "Pd", "Pd", "Pd", "Pd", "Pd", "Pd", "Pd", "Pd", "Pd", "Pd", "Pd", "Pd", "B", "B", "B", "B", "B", "B", "B", "B", "Pd", "Pd", "Pd", "Pd", "Pd", "Pd", "Pd", "Pd"], "cartesian_positions_angstrom": [[-8.498, 2.324, -17.003], [-1.215, 0.514, -16.954], [-12.185, -0.406, -16.925], [-4.838, 5.059, -16.931], [-3.012, 2.772, -16.86], [-13.973, 1.854, -16.897], [-10.335, 4.533, -16.903], [-6.645, 0.105, -16.898], [-4.791, -0.302, -15.962], [-8.529, 4.137, -15.934], [-1.218, 5.928, -15.947], [-12.173, -2.23, -15.912], [-8.476, 0.531, -15.935], [-1.187, 2.305, -15.902], [-12.16, 1.421, -15.911], [-4.824, 3.265, -15.882], [-10.299, 0.998, -15.068], [-6.707, 3.646, -15.055], [-1.202, 4.129, -14.972], [-3.034, 6.38, -14.98], [-13.964, -1.715, -14.928], [-8.477, -1.282, -14.965], [-12.15, 3.22, -14.872], [-4.794, 1.458, -14.882], [-5.813, -1.074, -14.365], [-11.135, -1.484, -14.331], [-9.399, 3.427, -14.21], [-0.315, 6.607, -14.248], [-7.549, 1.201, -14.23], [-3.986, 3.995, -14.164], [-13.018, 0.709, -14.194], [-2.091, 1.664, -14.18], [-14.588, -1.215, -12.45], [-2.023, 6.053, -12.427], [-12.589, 2.422, -12.388], [-4.158, 2.336, -12.364], [-8.344, 2.394, -12.213], [-10.465, -1.203, -12.034], [-6.218, -1.266, -12.018], [-2.046, 3.637, -11.561], [-8.333, -0.042, -11.424], [-4.097, -0.07, -11.413], [-6.229, 3.532, -11.385], [-10.507, 3.583, -11.412], [0.012, 0.074, -11.368], [-12.546, 0.032, -11.367], [-2.092, 3.619, -8.983], [-8.345, -0.008, -8.846], [-0.009, 0.012, -8.859], [-4.141, 0.004, -8.865], [-10.438, 3.588, -8.866], [-6.245, 3.584, -8.835], [-12.554, 0.007, -8.839], [-6.248, -1.207, -8.065], [-10.437, -1.21, -8.063], [-4.141, 2.412, -8.047], [-8.343, 2.39, -8.042], [-2.086, 5.988, -8.046], [-0.053, 2.428, -8.039], [-12.518, 2.414, -8.032], [-14.596, -1.204, -5.5], [-10.426, -1.204, -5.5], [-12.511, 2.408, -5.5], [-6.256, -1.204, -5.5], [-8.341, 2.408, -5.5], [-2.085, 6.019, -5.5], [-4.17, 2.408, -5.5], [-12.511, 0.0, -4.666], [-8.341, 0.0, -4.666], [-10.426, 3.612, -4.666], [-4.17, 0.0, -4.666], [-6.256, 3.612, -4.666], [0.0, 0.0, -4.666], [-2.085, 3.612, -4.666], [-12.511, 0.0, -2.112], [-8.341, 0.0, -2.112], [-10.426, 3.612, -2.112], [-4.17, 0.0, -2.112], [-6.256, 3.612, -2.112], [0.0, 0.0, -2.112], [-2.085, 3.612, -2.112], [-14.596, -1.204, -1.277], [-10.426, -1.204, -1.277], [-12.511, 2.408, -1.277], [-6.256, -1.204, -1.277], [-8.341, 2.408, -1.277], [-2.085, 6.019, -1.277], [-4.17, 2.408, -1.277], [-14.596, -1.204, 1.277], [-10.426, -1.204, 1.277], [-12.511, 2.408, 1.277], [-6.256, -1.204, 1.277], [-8.341, 2.408, 1.277], [-2.085, 6.019, 1.277], [-4.17, 2.408, 1.277], [-12.511, 0.0, 2.112], [-8.341, 0.0, 2.112], [-10.426, 3.612, 2.112], [-4.17, 0.0, 2.112], [-6.256, 3.612, 2.112], [0.0, 0.0, 2.112], [-2.085, 3.612, 2.112], [-12.511, 0.0, 4.666], [-8.341, 0.0, 4.666], [-10.426, 3.612, 4.666], [-4.17, 0.0, 4.666], [-6.256, 3.612, 4.666], [0.0, 0.0, 4.666], [-2.085, 3.612, 4.666], [-14.596, -1.204, 5.5], [-10.426, -1.204, 5.5], [-12.511, 2.408, 5.5], [-6.256, -1.204, 5.5], [-8.341, 2.408, 5.5], [-2.085, 6.019, 5.5], [-4.17, 2.408, 5.5], [-4.128, 2.36, 8.004], [-6.292, -1.192, 8.024], [-8.375, 2.441, 8.028], [-2.035, 5.964, 8.038], [-10.482, -1.148, 8.05], [-12.526, 2.429, 8.076], [-14.545, -1.249, 8.068], [-6.22, 3.585, 8.716], [-4.138, -0.06, 8.792], [-10.453, 3.666, 8.862], [-8.387, 0.027, 8.841], [-2.045, 3.556, 8.88], [-12.551, 0.049, 9.012], [-0.019, 7.205, 9.017], [-6.066, 3.55, 11.241], [-4.152, -0.191, 11.303], [-10.331, 3.905, 11.423], [-8.294, 0.182, 11.388], [-2.114, 3.34, 11.391], [-12.506, 0.14, 11.572], [-0.048, 7.11, 11.586], [-6.333, -1.295, 11.996], [-8.205, 2.686, 12.182], [-4.239, 2.097, 12.369], [-14.603, -1.291, 12.463], [-10.289, -0.868, 12.522], [-12.324, 2.7, 12.488], [-2.436, 5.562, 12.557], [-13.447, 0.708, 14.074], [-0.524, 6.873, 14.106], [-9.998, 3.518, 14.182], [-4.365, 4.158, 14.36], [-2.459, 1.961, 14.444], [-7.998, 1.122, 14.364], [-11.813, -1.595, 14.61], [-6.065, -0.867, 14.617], [-7.138, 3.751, 14.894], [-10.759, 0.98, 14.971], [-3.344, -0.615, 15.037], [-5.208, 1.649, 15.06], [-8.94, -1.292, 15.113], [-1.515, 4.457, 15.13], [-14.477, -1.544, 15.24], [-12.609, 3.121, 15.257], [-14.222, 0.382, 15.929], [-7.078, 1.965, 15.937], [-10.689, 2.839, 15.976], [-3.381, 4.8, 16.02], [-3.434, 1.169, 16.03], [-14.472, -3.454, 15.996], [-7.153, -1.754, 16.072], [-10.705, -0.733, 16.067], [-8.901, 2.428, 16.92], [-1.634, 0.7, 17.039], [-5.272, 5.156, 17.034], [-12.548, -0.177, 17.044], [-7.092, 0.174, 17.053], [-3.406, 2.982, 17.057], [-10.687, -2.544, 17.082], [-14.421, 2.052, 17.138], [-6.1, 2.588, 17.801], [-2.474, 5.361, 17.902], [-9.749, -0.106, 17.884], [-13.398, -2.766, 17.83], [-4.236, 0.394, 17.907], [-0.588, 3.124, 17.914], [-7.897, 4.83, 17.965], [-11.503, 2.186, 17.933], [-6.078, 4.379, 18.863], [-2.436, -0.04, 18.878], [-9.677, 1.753, 18.818], [-13.392, -0.97, 18.85], [-6.086, 0.804, 18.818], [-2.406, 3.551, 18.861], [-9.74, -1.893, 18.879], [-13.343, 2.683, 18.859], [-7.895, 1.291, 19.774], [-4.267, 3.98, 19.795], [-11.57, -1.41, 19.798], [-0.608, 6.75, 19.795], [-6.049, -0.989, 19.818], [-2.42, 1.77, 19.887], [-9.708, 3.542, 19.874], [-13.34, 0.864, 19.829], [-5.099, 1.421, 20.65], [-1.416, 4.17, 20.676], [-8.724, -1.28, 20.683], [-12.372, 3.257, 20.665], [-3.223, 6.399, 20.722], [-14.17, -1.695, 20.729], [-6.874, 3.69, 20.749], [-10.501, 0.984, 20.697], [-5.048, 3.244, 21.657], [-1.384, 6.007, 21.638], [-8.684, 0.556, 21.637], [-12.355, -2.159, 21.662], [-5.081, -0.386, 21.627], [-1.4, 2.376, 21.679], [-8.718, 4.136, 21.67], [-12.335, 1.441, 21.621], [-6.904, 0.083, 22.593], [-3.238, 2.843, 22.606], [-10.545, 4.617, 22.609], [-14.167, 1.943, 22.562], [-5.054, 5.062, 22.654], [-1.366, 0.582, 22.671], [-8.716, 2.346, 22.678], [-12.346, -0.339, 22.634]]}}], "notes_on_the_results": {"notes": ["the search could add or remove atoms at the chemical potentials given, as if from a reservoir, and the interface energy includes what that gained; had the two crystals been their only source, with pure elements left over, the same cells would give 0.99 J/m², or less if those elements reacted in turn", "the calculated gap is 0.2 to 0.4 eV narrower than the measured one"]}, "run_times": ["structure search with the learned potential PET-MAD, 3 runs (155 to 224 atoms): 746 to 1,274 s each on 16 vCPUs (AMD EPYC).", "r²SCAN relaxation in our DFT code, 2 runs (155 to 176 atoms): 323 to 387 s each on 16 vCPUs (AMD EPYC).", "r²SCAN single point in our DFT code (176 atoms): 1,996 s on 16 vCPUs (AMD EPYC).", "r²SCAN single point in our DFT code (155 atoms): 440 s on 16 vCPUs (Intel Xeon).", "r²SCAN relaxation in our DFT code (224 atoms): 206 s on 60 vCPUs (AMD EPYC).", "r²SCAN single point in our DFT code (224 atoms): 166 s on 60 vCPUs (AMD EPYC)."]}